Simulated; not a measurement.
{"material": "Si₀.₆₂₅Ge₀.₃₇₅/Si₀.₉₃₇₅Ge₀.₀₆₂₅ on Si₀.₉₃₇₅Ge₀.₀₆₂₅(001)", "family": "junctions of silicon, germanium and tin", "design": {"substrate": "Si0.9375Ge0.0625", "face": "001", "first": "Si0.625Ge0.375", "second": "Si0.9375Ge0.0625"}, "junction": "Si₀.₆₂₅Ge₀.₃₇₅/Si₀.₉₃₇₅Ge₀.₀₆₂₅ on Si₀.₉₃₇₅Ge₀.₀₆₂₅(001)", "substrate": "Si0.9375Ge0.0625", "face": "001", "method": "VASP. Each layer is strained to the substrate's lattice and relaxed in r²SCAN+rVV10. Its band edges are HSE06's, plus the shift that spin–orbit coupling gives the valence edge in r²SCAN. A superlattice of the two, relaxed in r²SCAN, lines them up. An alloy's conduction edge is the centre of its lowest unfolded valley. Its valence edge comes from the centre of its cell's three top levels, split again by the standard three-band formula, with its parents' calculated splitting under this strain and the cell's own strength of spin–orbit coupling.", "check_against_measurements": {"summary": "Against 19 measured junctions on (001), the barrier for holes missed by 0.10 eV on average, which passed narrowly. Most were measured by only one laboratory each, 17 have pure silicon as one side, and only three differ in tin, by up to 10%. The four barriers for electrons all join silicon to alloys with at most 35% germanium, so those in germanium-rich or tin alloys are unchecked, as are junctions of germanium with its tin alloys, the (110) face and the gaps.", "properties": {"barrier for holes": {"bar": "met", "least_change_taken_as_resolved": "0.2 eV"}, "barrier for electrons": {"bar": "missed, with only four measured junctions against the six needed, though those were 0.05 eV off on average", "least_change_taken_as_resolved": "0.2 eV"}}}, "limits": "The atoms are at rest and the interfaces abrupt. Each layer is taken as coherent and uniform, whether or not it could be grown so. This method's gaps are mostly too small, by up to about 0.3 eV in cubic III–V compounds, 0.5 in cubic II–VI ones and 0.9 in ZnO, so it can close a narrow gap that is really open. Against the centre of the top levels in cells of 256 atoms, in r²SCAN without spin–orbit coupling, an alloy's valence edge was mostly within 0.04 eV, but up to 0.12 too low in alloys of very unlike anions, whose highest, partly localised level lay up to 0.18 above it. The small cell also mixes the valleys, so the conduction edge can lie 0.3 eV above the cell's lowest level, and is then uncertain by about 0.1.", "definition": "A barrier is the step in energy that a carrier meets in passing from the first layer into the second, as the mean of the superlattice's two interfaces. For electrons it is the second layer's conduction edge less the first's, and for holes the first layer's valence edge less the second's.", "barriers_eV": {"HSE06": {"electrons": -0.116, "holes": 0.297}, "HSE06 with spin–orbit coupling": {"electrons": -0.116, "holes": 0.325}}, "alignment_as_calculated": "of type II, with electrons in the second layer and holes in the first, whose edges lie 0.77 eV apart, though its smaller barrier is near enough to zero for the method's error to change the type", "first_layer": {"material": "Si0.625Ge0.375", "cell": "one special quasirandom structure of 32 atoms", "unstrained_a_by_Vegards_law_A": 5.514, "mean_strain_in_plane_percent": -1.25, "strain_along_growth_axis_percent": 0.67, "mean_tensile_stress_in_plane_GPa": -2.0, "mean_bond_lengths_A": {"Ge–Ge": 2.422, "Si–Ge": 2.381, "Si–Si": 2.347}, "band_gap_eV": {"HSE06": 0.935, "HSE06 with spin–orbit coupling": 0.885}, "HSE06_valleys_above_conduction_edge_eV": {"Δ": [0.0, 0.0, 0.15], "X": [0.14, 0.13, 0.24], "L": [0.72, 0.73, 0.72, 0.72], "Γ": [2.04]}, "splitting_of_top_two_valence_bands_from_its_parents_under_this_strain_eV": 0.069, "small_cells_own_highest_level_above_the_valence_edge_eV": -0.003, "structure_before_relaxing": {"cell_A": [[7.7, 0.0, 0.0], [0.0, 7.7, 0.0], [0.0, 0.0, 11.159]], "symbols": ["Si", "Si", "Si", "Si", "Si", "Si", "Si", "Ge", "Si", "Si", "Si", "Si", "Si", "Si", "Ge", "Ge", "Ge", "Si", "Si", "Si", "Ge", "Si", "Ge", "Ge", "Ge", "Ge", "Ge", "Si", "Ge", "Ge", "Si", "Si"], "positions_A": [[0.0, 0.0, 0.697], [1.925, 0.0, 2.092], [1.925, 1.925, 3.487], [0.0, 1.925, 4.882], [0.0, 0.0, 6.277], [1.925, 0.0, 7.672], [1.925, 1.925, 9.067], [0.0, 1.925, 10.462], [0.0, 3.85, 0.697], [1.925, 3.85, 2.092], [1.925, 5.775, 3.487], [0.0, 5.775, 4.882], [0.0, 3.85, 6.277], [1.925, 3.85, 7.672], [1.925, 5.775, 9.067], [0.0, 5.775, 10.462], [3.85, 0.0, 0.697], [5.775, 0.0, 2.092], [5.775, 1.925, 3.487], [3.85, 1.925, 4.882], [3.85, 0.0, 6.277], [5.775, 0.0, 7.672], [5.775, 1.925, 9.067], [3.85, 1.925, 10.462], [3.85, 3.85, 0.697], [5.775, 3.85, 2.092], [5.775, 5.775, 3.487], [3.85, 5.775, 4.882], [3.85, 3.85, 6.277], [5.775, 3.85, 7.672], [5.775, 5.775, 9.067], [3.85, 5.775, 10.462]]}, "structure_after_relaxing": {"cell_A": [[7.7, 0.0, 0.0], [0.0, 7.7, 0.0], [0.0, 0.0, 11.101]], "symbols": ["Si", "Si", "Si", "Si", "Si", "Si", "Si", "Ge", "Si", "Si", "Si", "Si", "Si", "Si", "Ge", "Ge", "Ge", "Si", "Si", "Si", "Ge", "Si", "Ge", "Ge", "Ge", "Ge", "Ge", "Si", "Ge", "Ge", "Si", "Si"], "positions_A": [[0.009, 0.004, 0.746], [1.902, -0.006, 2.117], [1.915, 1.92, 3.469], [0.004, 1.917, 4.862], [0.007, -0.002, 6.24], [1.899, 0.022, 7.615], [1.908, 1.92, 8.972], [0.039, 1.919, 10.437], [0.029, 3.848, 0.721], [1.902, 3.857, 2.117], [1.911, 5.78, 3.475], [0.036, 5.781, 4.883], [0.026, 3.849, 6.214], [1.899, 3.827, 7.614], [1.935, 5.779, 8.994], [-0.017, 5.783, 10.442], [3.844, -0.021, 0.724], [5.8, 0.024, 2.098], [5.785, 1.9, 3.495], [3.847, 1.915, 4.812], [3.843, 0.003, 6.235], [5.8, -0.028, 7.612], [5.792, 1.901, 9.0], [3.813, 1.919, 10.378], [3.821, 3.874, 0.696], [5.8, 3.824, 2.096], [5.789, 5.8, 3.502], [3.816, 5.782, 4.832], [3.82, 3.845, 6.206], [5.8, 3.881, 7.611], [5.767, 5.801, 9.022], [3.866, 5.785, 10.386]]}}, "second_layer": {"material": "Si0.9375Ge0.0625", "cell": "one special quasirandom structure of 32 atoms", "unstrained_a_by_Vegards_law_A": 5.445, "mean_strain_in_plane_percent": 0.0, "strain_along_growth_axis_percent": -0.03, "mean_tensile_stress_in_plane_GPa": 0.1, "mean_bond_lengths_A": {"Si–Ge": 2.386, "Si–Si": 2.354}, "band_gap_eV": {"HSE06": 1.116, "HSE06 with spin–orbit coupling": 1.094}, "HSE06_valleys_above_conduction_edge_eV": {"Δ": [0.01, 0.01, 0.0], "X": [0.14, 0.12, 0.11], "L": [1.02, 1.02, 1.02, 1.02], "Γ": [2.15]}, "splitting_of_top_two_valence_bands_from_its_parents_under_this_strain_eV": 0.0, "small_cells_own_highest_level_above_the_valence_edge_eV": 0.001, "structure_before_relaxing": {"cell_A": [[7.7, 0.0, 0.0], [0.0, 7.7, 0.0], [0.0, 0.0, 10.89]], "symbols": ["Si", "Si", "Si", "Si", "Si", "Si", "Si", "Si", "Si", "Si", "Si", "Si", "Si", "Si", "Si", "Si", "Si", "Si", "Si", "Si", "Si", "Ge", "Si", "Si", "Si", "Si", "Si", "Si", "Si", "Si", "Si", "Ge"], "positions_A": [[0.0, 0.0, 0.681], [1.925, 0.0, 2.042], [1.925, 1.925, 3.403], [0.0, 1.925, 4.764], [0.0, 0.0, 6.126], [1.925, 0.0, 7.487], [1.925, 1.925, 8.848], [0.0, 1.925, 10.209], [0.0, 3.85, 0.681], [1.925, 3.85, 2.042], [1.925, 5.775, 3.403], [0.0, 5.775, 4.764], [0.0, 3.85, 6.126], [1.925, 3.85, 7.487], [1.925, 5.775, 8.848], [0.0, 5.775, 10.209], [3.85, 0.0, 0.681], [5.775, 0.0, 2.042], [5.775, 1.925, 3.403], [3.85, 1.925, 4.764], [3.85, 0.0, 6.126], [5.775, 0.0, 7.487], [5.775, 1.925, 8.848], [3.85, 1.925, 10.209], [3.85, 3.85, 0.681], [5.775, 3.85, 2.042], [5.775, 5.775, 3.403], [3.85, 5.775, 4.764], [3.85, 3.85, 6.126], [5.775, 3.85, 7.487], [5.775, 5.775, 8.848], [3.85, 5.775, 10.209]]}, "structure_after_relaxing": {"cell_A": [[7.7, 0.0, 0.0], [0.0, 7.7, 0.0], [0.0, 0.0, 10.886]], "symbols": ["Si", "Si", "Si", "Si", "Si", "Si", "Si", "Si", "Si", "Si", "Si", "Si", "Si", "Si", "Si", "Si", "Si", "Si", "Si", "Si", "Si", "Ge", "Si", "Si", "Si", "Si", "Si", "Si", "Si", "Si", "Si", "Ge"], "positions_A": [[-0.0, 0.001, 0.679], [1.922, 0.004, 2.045], [1.921, 1.929, 3.402], [0.003, 1.928, 4.759], [0.023, 0.003, 6.1], [1.922, 0.003, 7.479], [1.924, 1.926, 8.845], [0.003, 1.928, 10.21], [0.004, 3.85, 0.684], [1.922, 3.847, 2.045], [1.925, 5.772, 3.396], [0.004, 5.772, 4.758], [0.001, 3.847, 6.12], [1.922, 3.847, 7.48], [1.902, 5.775, 8.826], [0.004, 5.772, 10.21], [3.851, 0.024, 0.699], [5.779, 0.004, 2.046], [5.779, 1.925, 3.408], [3.846, 1.928, 4.759], [3.827, -0.0, 6.105], [5.778, 0.003, 7.479], [5.776, 1.948, 8.865], [3.847, 1.929, 10.211], [3.847, 3.827, 0.704], [5.779, 3.847, 2.046], [5.775, 5.776, 3.402], [3.847, 5.772, 4.758], [3.85, 3.851, 6.125], [5.779, 3.847, 7.481], [5.799, 5.752, 8.845], [3.848, 5.772, 10.211]]}}, "superlattice_before_relaxing": {"cell_A": [[7.7, 0.0, 0.0], [0.0, 7.7, 0.0], [0.0, 0.0, 32.982]], "symbols": ["Si", "Si", "Si", "Si", "Si", "Si", "Si", "Ge", "Si", "Si", "Si", "Si", "Si", "Si", "Ge", "Ge", "Ge", "Si", "Si", "Si", "Ge", "Si", "Ge", "Ge", "Ge", "Ge", "Ge", "Si", "Ge", "Ge", "Si", "Si", "Si", "Si", "Si", "Si", "Si", "Si", "Si", "Si", "Ge", "Si", "Si", "Si", "Ge", "Ge", "Ge", "Si", "Si", "Si", "Si", "Si", "Si", "Si", "Si", "Si", "Si", "Si", "Si", "Si", "Si", "Si", "Si", "Si", "Si", "Si", "Si", "Si", "Si", "Ge", "Si", "Si", "Si", "Si", "Si", "Si", "Si", "Si", "Si", "Ge", "Si", "Si", "Si", "Si", "Si", "Si", "Si", "Si", "Si", "Si", "Si", "Si", "Si", "Si", "Si", "Si"], "positions_A": [[0.009, 0.004, 0.746], [1.902, 7.694, 2.117], [1.915, 1.92, 3.469], [0.004, 1.917, 4.862], [0.007, 7.698, 6.24], [1.899, 0.022, 7.615], [1.908, 1.92, 8.972], [0.039, 1.919, 10.437], [0.029, 3.848, 0.721], [1.902, 3.857, 2.117], [1.911, 5.78, 3.475], [0.036, 5.781, 4.883], [0.026, 3.849, 6.214], [1.899, 3.827, 7.614], [1.935, 5.779, 8.994], [7.683, 5.783, 10.442], [3.844, 7.68, 0.724], [5.8, 0.024, 2.098], [5.785, 1.9, 3.495], [3.847, 1.915, 4.812], [3.843, 0.003, 6.235], [5.8, 7.673, 7.612], [5.792, 1.901, 9.0], [3.813, 1.919, 10.378], [3.821, 3.874, 0.696], [5.8, 3.824, 2.096], [5.789, 5.8, 3.502], [3.816, 5.782, 4.832], [3.82, 3.845, 6.206], [5.8, 3.881, 7.611], [5.767, 5.801, 9.022], [3.866, 5.785, 10.386], [0.009, 0.004, 11.847], [1.902, 7.694, 13.218], [1.915, 1.92, 14.571], [0.004, 1.917, 15.964], [0.029, 3.848, 11.822], [1.902, 3.857, 13.219], [1.911, 5.78, 14.576], [0.036, 5.781, 15.984], [3.844, 7.68, 11.826], [5.8, 0.024, 13.199], [5.785, 1.9, 14.596], [3.847, 1.915, 15.913], [3.821, 3.874, 11.797], [5.8, 3.824, 13.198], [5.789, 5.8, 14.603], [3.816, 5.782, 15.934], [7.7, 0.001, 17.331], [1.922, 0.004, 18.697], [1.921, 1.929, 20.054], [0.003, 1.928, 21.411], [0.023, 0.003, 22.752], [1.922, 0.003, 24.131], [1.924, 1.926, 25.497], [0.003, 1.928, 26.862], [0.004, 3.85, 17.336], [1.922, 3.847, 18.697], [1.925, 5.772, 20.048], [0.004, 5.772, 21.41], [0.001, 3.847, 22.772], [1.922, 3.847, 24.132], [1.902, 5.775, 25.478], [0.004, 5.772, 26.862], [3.851, 0.024, 17.351], [5.779, 0.004, 18.698], [5.779, 1.925, 20.06], [3.846, 1.928, 21.411], [3.827, 7.7, 22.757], [5.778, 0.003, 24.131], [5.776, 1.948, 25.517], [3.847, 1.929, 26.863], [3.847, 3.827, 17.356], [5.779, 3.847, 18.698], [5.775, 5.776, 20.054], [3.847, 5.772, 21.41], [3.85, 3.851, 22.777], [5.779, 3.847, 24.133], [5.799, 5.752, 25.497], [3.848, 5.772, 26.863], [7.7, 0.001, 28.218], [1.922, 0.004, 29.583], [1.921, 1.929, 30.94], [0.003, 1.928, 32.297], [0.004, 3.85, 28.223], [1.922, 3.847, 29.584], [1.925, 5.772, 30.935], [0.004, 5.772, 32.296], [3.851, 0.024, 28.238], [5.779, 0.004, 29.584], [5.779, 1.925, 30.946], [3.846, 1.928, 32.297], [3.847, 3.827, 28.243], [5.779, 3.847, 29.585], [5.775, 5.776, 30.94], [3.847, 5.772, 32.296]]}, "superlattice_after_relaxing": {"cell_A": [[7.7, 0.0, 0.0], [0.0, 7.7, 0.0], [0.0, 0.0, 32.982]], "symbols": ["Si", "Si", "Si", "Si", "Si", "Si", "Si", "Ge", "Si", "Si", "Si", "Si", "Si", "Si", "Ge", "Ge", "Ge", "Si", "Si", "Si", "Ge", "Si", "Ge", "Ge", "Ge", "Ge", "Ge", "Si", "Ge", "Ge", "Si", "Si", "Si", "Si", "Si", "Si", "Si", "Si", "Si", "Si", "Ge", "Si", "Si", "Si", "Ge", "Ge", "Ge", "Si", "Si", "Si", "Si", "Si", "Si", "Si", "Si", "Si", "Si", "Si", "Si", "Si", "Si", "Si", "Si", "Si", "Si", "Si", "Si", "Si", "Si", "Ge", "Si", "Si", "Si", "Si", "Si", "Si", "Si", "Si", "Si", "Ge", "Si", "Si", "Si", "Si", "Si", "Si", "Si", "Si", "Si", "Si", "Si", "Si", "Si", "Si", "Si", "Si"], "positions_A": [[0.002, 0.002, 0.708], [1.895, 7.703, 2.097], [1.907, 1.918, 3.466], [0.003, 1.916, 4.864], [0.007, 7.697, 6.238], [1.899, 0.022, 7.615], [1.906, 1.921, 8.974], [0.041, 1.919, 10.449], [0.031, 3.848, 0.687], [1.894, 3.847, 2.107], [1.909, 5.782, 3.453], [0.039, 5.782, 4.874], [0.028, 3.852, 6.21], [1.898, 3.827, 7.614], [1.934, 5.779, 8.997], [7.683, 5.784, 10.454], [3.849, 7.705, 0.715], [5.806, 0.022, 2.088], [5.793, 1.9, 3.485], [3.848, 1.915, 4.799], [3.843, 0.003, 6.229], [5.8, 7.671, 7.612], [5.793, 1.9, 9.004], [3.811, 1.918, 10.384], [3.818, 3.846, 0.692], [5.807, 3.826, 2.085], [5.79, 5.8, 3.494], [3.811, 5.783, 4.82], [3.818, 3.845, 6.199], [5.8, 3.883, 7.61], [5.767, 5.802, 9.026], [3.866, 5.786, 10.391], [0.011, 0.004, 11.868], [1.907, 7.691, 13.244], [1.924, 1.927, 14.587], [0.006, 1.92, 15.963], [0.029, 3.849, 11.839], [1.906, 3.861, 13.234], [1.918, 5.775, 14.608], [0.026, 5.779, 15.997], [3.841, 7.678, 11.835], [5.794, 0.026, 13.212], [5.776, 1.899, 14.614], [3.844, 1.92, 15.958], [3.82, 3.876, 11.803], [5.795, 3.823, 13.212], [5.782, 5.803, 14.616], [3.824, 5.779, 15.981], [7.711, 0.007, 17.341], [1.928, 0.006, 18.703], [1.929, 1.933, 20.05], [0.001, 1.93, 21.396], [0.023, 0.005, 22.742], [1.922, 0.004, 24.126], [1.926, 1.926, 25.496], [0.004, 1.93, 26.861], [0.001, 3.843, 17.329], [1.928, 3.844, 18.681], [1.926, 5.767, 20.041], [0.003, 5.77, 21.401], [-0.001, 3.845, 22.765], [1.922, 3.846, 24.127], [1.902, 5.775, 25.475], [0.004, 5.77, 26.859], [3.84, 0.004, 17.332], [5.773, 0.001, 18.684], [5.771, 1.925, 20.045], [3.849, 1.93, 21.409], [3.827, 7.699, 22.751], [5.779, 0.003, 24.129], [5.775, 1.95, 25.517], [3.847, 1.93, 26.868], [3.849, 3.846, 17.32], [5.773, 3.849, 18.684], [5.774, 5.775, 20.045], [3.847, 5.77, 21.404], [3.851, 3.851, 22.774], [5.779, 3.846, 24.129], [5.799, 5.75, 25.496], [3.848, 5.77, 26.867], [7.698, -0.0, 28.211], [1.916, 0.002, 29.576], [1.913, 1.916, 30.941], [0.009, 1.92, 32.323], [0.006, 3.85, 28.224], [1.916, 3.848, 29.599], [1.919, 5.784, 30.943], [0.004, 5.78, 32.321], [3.854, 0.024, 28.243], [5.785, 0.004, 29.59], [5.789, 1.926, 30.955], [3.843, 1.919, 32.276], [3.845, 3.826, 28.255], [5.785, 3.846, 29.591], [5.783, 5.775, 30.949], [3.847, 5.782, 32.285]]}, "run_times": ["r²SCAN+rVV10 relaxation of a strained layer in VASP, 2 runs (32 atoms): 680 to 1,139 s each on 16 vCPUs (AMD EPYC, Intel Xeon).", "r²SCAN and HSE06 levels of a strained layer in VASP, 2 runs (32 atoms): 369 to 1,416 s each on 16 vCPUs (AMD EPYC, Intel Xeon).", "r²SCAN levels of a strained layer, without and with spin–orbit coupling, in VASP, 2 runs (32 atoms): 329 to 405 s each on 16 vCPUs (AMD EPYC).", "r²SCAN relaxation of the superlattice in VASP (96 atoms): 644 s on 60 vCPUs (Intel Xeon)."]}